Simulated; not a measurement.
{"formula": "ScGaF6", "space_group": "Fm-3m", "property": "band gap under pressure", "method": {"name": "r²SCAN, from cells of slightly less and more volume with the shape and atoms relaxed, at 0 K", "program": "dft", "known_error": "In our tests of r²SCAN on nine mostly stiff crystals without moments, the gap's dE/d ln V was on average 1.0 eV from the measured one and its dE/dP 7 meV per GPa, though a soft crystal's error per GPa can be many times that."}, "notes": ["The remaining notes are on the crystal's structure and ground state.", "The gap of a halide in r²SCAN is typically 25 to 35% too narrow, by our tests."], "caution": "The crystal's structure or ground state is in some doubt; see the notes after the results.", "values": {"gap_slope_with_pressure_meV_per_GPa": 67.0, "gap_slope_with_log_volume_eV": -7.49, "least_direct_gap_slope_with_log_volume_eV": -7.51, "hydrostatic_bulk_modulus_GPa": 112}, "structure": {"cell": {"a": 7.789}, "sites": [["Sc", "4a", 0, 0, 0], ["Ga", "4b", 0.5, 0.5, 0.5], ["F", "24e", 0.2582, 0, 0]], "relaxed_in": "r²SCAN", "starting_structure": "a calculated one from the Alexandria database"}, "ground_state": {"method": "r²SCAN", "program": "dft", "energy_above_hull_meV_per_atom": 6, "band_gap_eV": 7.5, "magnetic_order": "none"}, "notes_on_the_results": {"notes": ["With 2% less and more volume (steps of 0.02 in ln V), and the shape and atoms relaxed, the pressure changes by +2.34 and −2.14 GPa, which is a bulk modulus of 112 GPa.", "The r²SCAN gap changes by +150 meV when squeezed and by −150 meV when stretched, so dE/d ln V is −7.49 eV and dE/dP is 67.0 meV per GPa.", "The least direct gap changes by +150 meV when squeezed and by −150 meV when stretched, so its dE/d ln V is −7.51 eV and its dE/dP is 67.2 meV per GPa.", "The remaining notes are on the crystal's structure and ground state.", "The crystal lies 6 meV per atom above another structure of this formula, one from our own calculations in space group R-3."]}, "run_times": {"this_property": ["r²SCAN relaxation in a fixed cell, 3 runs (8 atoms, 7×7×7 k-mesh): from 9 s (1 step) to 10 s (3 steps) on 4 vCPUs (AMD EPYC), summing to 28 s.", "r²SCAN single point with band energies, 3 runs (8 atoms, bands at 21 k-points): from 5 s to 7 s (both of those: 4×4×4 k-mesh) on 4 vCPUs (AMD EPYC), summing to 18 s.", "Together these used 3.1 vCPU-minutes."]}}